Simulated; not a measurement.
{"formula": "YCd4O(BO3)3", "space_group": "Cm", "property": "relaxed structure and ground state", "method": {"name": "B3LYP", "program": "dft", "in_general": "The crystal is relaxed with density functional theory in a plane-wave PAW code, using B3LYP, a hybrid functional that was fitted to molecules, with a fifth of exact exchange, with spin. DFT starts from a learned potential's guess (PET-MAD or PET-OMat) where that lies near the starting structure, and from the starting structure too where the guess goes far. A few collinear magnetic orders are tried wherever a moment survives, and the relaxation keeps the starting symmetry unless such an order lowers it. All this is at 0 K, for perfectly ordered crystals, without zero-point energy, spin–orbit coupling, a Hubbard U or long-range dispersion forces. Here r²SCAN relaxes each crystal first and searches its magnetic orders. B3LYP then relaxes it again on a coarser k-mesh, and its energy is corrected to the usual mesh by the change that r²SCAN shows between the two. In HSE06, where we tested it, that leaves an error of about 2 meV per atom in an insulator, and up to 20 in a metal. Where both functionals give a crystal no moments and a gap of over 0.15 eV, and r²SCAN shows that the coarser mesh displaces its structure, that is corrected in the same way."}, "structure": {"cell": {"a": 8.009, "b": 15.966, "c": 3.522, "beta": 100.42}, "sites": [["Y", "2a", 0.0045, 0, 0.0049], ["Cd", "4b", 0.1437, 0.3879, 0.3285], ["Cd", "4b", 0.2657, 0.1822, 0.6435], ["B", "2a", 0.3721, 0, 0.703], ["B", "4b", 0.4504, 0.3029, 0.0824], ["O", "2a", 0.198, 0, 0.5977], ["O", "2a", 0.8278, 0, 0.4264], ["O", "4b", 0.0859, 0.1426, 0.0829], ["O", "4b", 0.2918, 0.3236, 0.8829], ["O", "4b", 0.4577, 0.075, 0.7554], ["O", "4b", 0.4709, 0.2296, 0.2865]], "relaxed_in": "B3LYP", "starting_structure": "a measured one from the Crystallography Open Database", "before_relaxation": {"space_group": "Cm", "cell": {"a": 7.963, "b": 15.793, "c": 3.471, "beta": 100.09}, "sites": [["Y", "2a", 0, 0, 0], ["Cd", "4b", 0.1462, 0.388, 0.3361], ["Cd", "4b", 0.2625, 0.1785, 0.6401], ["B", "2a", 0.374, 0, 0.7052], ["B", "4b", 0.449, 0.302, 0.0752], ["O", "2a", 0.2026, 0, 0.5902], ["O", "2a", 0.8226, 0, 0.4242], ["O", "4b", 0.0844, 0.1422, 0.0782], ["O", "4b", 0.2881, 0.3209, 0.8862], ["O", "4b", 0.4615, 0.0763, 0.7642], ["O", "4b", 0.4723, 0.2302, 0.3012]]}}, "values": {"volume_Å3_per_atom": 12.3, "density_g_per_cm3": 5.48, "formation_energy_eV_per_atom": -2.238, "band_gap_eV": 3.93, "least_direct_gap_eV": 4.07, "magnetic_order": "none"}, "measured": ["Measured at an unlisted temperature: a = 7.963 Å, b = 15.793 Å, c = 3.471 Å and β = 100.09° (Zou et al., Journal of Materials Chemistry, 2012; COD 7208620). The relaxed volume is 3.1% larger. In the measured cell, the relaxed fractional coordinates put every atom within 0.07 Å of its measured place."], "notes_on_the_results": {"notes": ["Relaxed YCd₄O(BO₃)₃: space group Cm, 18 atoms in the primitive cell, 12.30 Å³ per atom, 5.48 g/cm³", "Neighbours: Y has 6 O at 2.23 to 2.37 Å [YO₆ octahedron, angles 77 to 103°]. Cd1 has 6 O at 2.31 to 2.37 Å [CdO₆ octahedron, angles 79 to 103°]. Cd2 has 7 O at 2.29 to 2.84 Å [1 more O at 2.96 Å]. B1 and B2 have 3 O at 1.37 to 1.39 Å. O1 has 1 B at 1.38 Å and 2 Y at 2.29 and 2.36 Å. O2 has 2 Y at 2.23 and 2.26 Å and 2 Cd at 2.31 Å. O3 has 1 B at 1.39 Å, 2 Cd at 2.31 and 2.38 Å and 1 Y at 2.37 Å. O4 and O5 have 1 B at 1.38 Å and 3 Cd at 2.29 to 2.41 Å. O6 has 1 B at 1.37 Å and 4 Cd (2 at 2.32 to 2.37 and 2 at 2.66 to 2.84 Å). The shortest Cd–B distance is 2.73 Å, Y–Y 3.52 Å, Cd–Cd 3.52 Å and Y–Cd 3.75 Å.", "Formation energy: −2.238 eV per atom, from hcp Y (space group P6_3/mmc, antiferromagnetic in the lowest state that our search found in B3LYP, unlike the real metal), hcp Cd (space group P6_3/mmc), α-rhombohedral B (space group R-3m) and O₂ molecules.", "Magnetism: no moments.", "r²SCAN had relaxed the crystal to 11.90 Å³ per atom.", "Band gap (B3LYP): 3.93 eV, indirect, from the zone-boundary point k = (0, 1, 0) to Γ. The least direct gap is 4.07 eV, at Γ. On this structure r²SCAN's gap is 2.52 eV, and its least direct gap is 2.65 eV. Here k is in the reciprocal axes of the conventional cell."]}, "run_times": {"this_calculation": ["r²SCAN single point, 2 runs (18 atoms): 7 s (24 k-points) and 25 s (48 k-points, spin-polarised) on 4 vCPUs (Intel Xeon).", "r²SCAN single point, 2 runs (18 atoms, 192 k-points): 15 s each on 16 vCPUs.", "r²SCAN relaxation (18 atoms, 48 k-points, 6 steps): 10 s on 16 vCPUs (Intel Xeon).", "B3LYP relaxation (18 atoms, 24 k-points, 7 steps): 37 s on 16 vCPUs (AMD EPYC).", "r²SCAN single point with band energies (18 atoms, 48 k-points, bands at 97 k-points): 20 s on 16 vCPUs (AMD EPYC).", "r²SCAN single point with band energies, 2 runs (18 atoms, 48 k-points): 20 s (bands at 10 k-points) and 25 s (bands at 20 k-points) on 4 vCPUs (Intel Xeon).", "B3LYP single point with band energies (18 atoms, 48 k-points, bands at 2 k-points): 95 s on 16 vCPUs (Intel Xeon).", "Together these used 56 vCPU-minutes."]}}